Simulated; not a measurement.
{"subject": "A step of wet etching: the Si–O bond of Si(OH)₂F–OSiH₃, attacked in water by H₃O⁺ (hydrolysis), with 3 further water molecules", "context": "The cluster is a free molecule that stands for one site of SiO₂, with no lattice to hold it. The etchant is met in acid baths. Clusters and etchants are crossed systematically, so this needn't be a workable etch, and one step's rate isn't a film's etch rate.", "cluster_smiles": "O[Si:1](O)(F)[O:2][SiH3]", "etchant_smiles": "[OH3+:3]", "numbered_atoms": "1 is the centre, 2 leaves it, and 3 or an atom like it attacks. Protons on N, O, S and halogens are free to move, so the names are of the starting forms.", "total_charge": 1, "method": {"search": "A learned potential (OrbMol-v2), with a correction for the solvent that we fitted to DFT, searched at random for the complexes, intermediates and saddles, with protons passing directly or by way of the other molecules. It kept only paths on which the named etchant breaks the named bond, though a water may bind the centre too, and which leave the cluster's other bonds whole. So an attack by another of the molecules, on another bond or on a capping group may be faster. Most of that search ran on a quicker network that we taught to copy the potential, which then refined the lowest. All structures are closed shells, so no path by way of radicals, or of the solid's own electrons and holes, was searched.", "structures_and_vibrations": "B3LYP-D4 in PySCF, in a C-PCM continuum of water with SMD's radii (but at least 2 Å for metals), then converged the lowest candidates, followed each saddle downhill to both its ends by relaxations in short steps, and gave the vibrations, by differences of its forces. Its basis is def2-SVP on H to F, and def2-TZVP on heavier atoms without the main groups' f functions, with diffuse functions on N, chalcogens and halogens. Every structure, vibration and energy here is from DFT or beyond. ", "energies": "Final energies are single points by PySCF, in the def2-TZVPD basis with density fitting, in SMD's continuum of water at 25 °C, with SMD18's radii for Br and I and at least 2 Å for each metal. Elements past Kr have def2's scalar-relativistic core potentials, and there is no other relativity, no spin–orbit coupling and no counterpoise correction. The second continuum is C-PCM, with 1.2 times the van der Waals radii (1.32 Å for H, and at least 2.4 Å for metals) and no surface tensions. The values in a vacuum are on the same structures. There most ions with two or more negative charges don't bind their last electrons, which only the basis holds in. CCSD(T) is a composite estimate of its basis limit in a vacuum, with ωB97M-V's solvation energy added: Hartree–Fock in quadruple zeta, MP2's correlation extrapolated from triple and quadruple zeta (both by PySCF), and Psi4's DLPNO-CCSD(T) less its local MP2 in triple zeta, with its normal cut-offs, but for a tight one on pairs and looser ones on triples. The bases are jun-cc-pV(n+d)Z for H, B to F and Al to Cl, cc-pwCVnZ for the d block, and aug-cc-pwCVnZ less its highest diffuse shell for the heavier p block, with core potentials from Cu on. The d block's outer cores and the heavier p block's d shells are correlated, and other cores are frozen. On 14 small reactions of ours, the local approximation was 0.014 eV (0.6% of their mean size) from canonical CCSD(T) on average, and at most 0.04 eV (3%), and bound every complex a little too weakly.", "charges_and_bond_orders": "Charges, Wiberg's bond orders (both in intrinsic atomic orbitals) and frontier levels are ωB97M-V's in SMD. Atoms are numbered by their lines in that point's own structure, and angles are in degrees.", "free_energies": "A free energy adds to each method's energy the zero-point and thermal terms of a rigid rotor and harmonic oscillator, with Grimme's free-rotor entropy for soft modes, at 1 mol/L. Each state is the lowest arrangement that was found for it, with no symmetry number or entropy of conformers, so values are for one bond. Changes of conformer and of hydrogen bonds, the moves of protons away from an intermediate's centre or within the reactants' and products' complexes, and a metal's uptake of water are all taken to be fast.", "barriers_and_rates": "The barrier is the largest rise in free energy along the path, from the separate reactants, their complex, or any intermediate that is reached before that rise's top. B3LYP-D4, with estimated thermal terms, judges which minima off the path are so reached. But where such a minimum seemed deep enough to raise the barrier, and its way in lay within about 30 kJ/mol of that top, ωB97M-V at 25 °C settles it for all methods. Every method's barrier is along the path that is lowest by ωB97M-V, which needn't be its own lowest. Rates are Eyring's, with no tunnelling or recrossing. The continuum is that of pure water at 25 °C at every temperature, which is a rough stand-in for a hot or concentrated bath, and its own entropy is counted in the energy. Bringing molecules together costs a gas's entropy here, so a barrier from the separate reactants probably grows too fast with temperature, by roughly 15 kJ/mol in 100 K, and these rates give no reliable activation energy."}, "known_errors": "These calculations missed their check against measurements, in every method. On 31 measured rates of molecules in water, ωB97M-V's barriers are 13 kJ/mol (17%) off on average, which is over a hundredfold in rate. It orders 49 of 53 clearly different pairs of molecules' rates rightly, but its differences are about as far off as the measured ones are large. Against 19 etch rates of Si, Ge and their compounds, each taken as one site's barrier, it's 27 kJ/mol (30%) off, and orders only 16 of 21 clear pairs rightly, so it doesn't predict selectivities. Its 22 activation energies are 30 kJ/mol (51%) too low on average. No molecule tested an oxidation, fluoride's attack on Si, or any bond of Si or Ge but Si–O, and nothing tested HfO₂, ZrO₂, a low-k film or any III–V compound but AlN. For Si–O bonds, ωB97M-V's barriers are 13 kJ/mol (19%) too high on average for four methylsiloxanes with H₃O⁺ and OH⁻, but 30 (30%) too low against six etch rates of silica. H₃O⁺ has to stay beside the bond, and one of its own few waters attacks, so its barrier is probably higher than in a bath. Water's own path also runs in such a bath, so a barrier above water's doesn't mean that this etchant slows the step. In our own tests, three new searches in place of the one, with an earlier and less thorough way of following them up, moved 102 barriers by 4 kJ/mol (6%) on average, 13 of them by over 10, and by at most 26. Converging and vibrating the structures again in a triple-zeta basis on every atom moved 21 smaller cases' barriers by 1.2 kJ/mol (1.4%) on average, and by at most 4. The forces leave out the grid's response. Adding it, on a finer grid, moved 34 structures' free energies by 0.3 kJ/mol on average (0.4% of a typical barrier), and by at most 3.", "separate_reactants": {"about": "The zero of every level is the cluster alone at 1 mol/L, and the etchant together with its waters at 1 mol/L, each in the continuum.", "cluster": {"centre": "Si2", "centre's_charge": 2.03, "centre's_neighbours": [{"atoms": "Si2–O5", "group": "O(Si), which leaves", "length_ang": 1.601, "bond_order": 0.75, "charge": -1.02, "hydrogen_bonds_accepted": 0}, {"atoms": "Si2–O1", "group": "OH", "length_ang": 1.622, "bond_order": 0.77, "charge": -0.91, "hydrogen_bonds_accepted": 0, "angle_from_the_leaving_atom": 113}, {"atoms": "Si2–O3", "group": "OH", "length_ang": 1.62, "bond_order": 0.77, "charge": -0.91, "hydrogen_bonds_accepted": 0, "angle_from_the_leaving_atom": 109}, {"atoms": "Si2–F4", "group": "F", "length_ang": 1.611, "bond_order": 0.62, "charge": -0.59, "hydrogen_bonds_accepted": 0, "angle_from_the_leaving_atom": 107}], "highest_filled_eV": -11.373, "lowest_empty_eV": 0.613, "imaginary_modes_counted_as_real_per_cm": ["38i"]}, "etchant_with_its_waters": {"molecules": "H₃O⁺ + 3 H₂O", "highest_filled_eV": -12.24, "imaginary_modes_counted_as_real_per_cm": ["30i"]}}, "mechanism": "associative: the centre takes a new group, and the bond breaks afterwards", "lowest_path_found": [{"point": "the reactants' complex", "molecules": "Si₂H₅O₃F + H₃O⁺ + 3 H₂O", "energy_without_thermal_terms_by_ωB97M-V_kJ_per_mol": -42.1, "centre": "Si2", "centre's_charge": 2.01, "centre's_neighbours": [{"atoms": "Si2–O5", "group": "O(Si), which leaves", "length_ang": 1.609, "bond_order": 0.74, "charge": -1.02, "hydrogen_bonds_accepted": 0}, {"atoms": "Si2–O1", "group": "OH", "length_ang": 1.617, "bond_order": 0.79, "charge": -0.93, "hydrogen_bonds_accepted": 0, "angle_from_the_leaving_atom": 114}, {"atoms": "Si2–O3", "group": "OH", "length_ang": 1.627, "bond_order": 0.76, "charge": -0.91, "hydrogen_bonds_accepted": 1, "angle_from_the_leaving_atom": 108}, {"atoms": "Si2–F4", "group": "F", "length_ang": 1.606, "bond_order": 0.63, "charge": -0.58, "hydrogen_bonds_accepted": 0, "angle_from_the_leaving_atom": 107}]}, {"point": "saddle 1", "what": "Between the two ends of its descents, Si2–O8 forms.", "unstable_mode_per_cm": "141i", "that_mode_mostly_changes": ["Si2–O8"], "free_energy_at_25_C_kJ_per_mol": {"ωB97M-V": 58.6, "PBE0-D3(BJ)": 59.8, "r²SCAN-D4": 57.9, "LC-ωPBE-D3(BJ)": 62.0, "CCSD(T)": 65.2, "ωB97M-V in C-PCM": 68.0}, "energy_without_thermal_terms_by_ωB97M-V_kJ_per_mol": -16.0, "note": "By ωB97M-V, with the thermal terms, it lies under a neighbouring minimum, and so is no barrier from that side.", "centre": "Si2", "centre's_charge": 1.97, "centre's_neighbours": [{"atoms": "Si2–O5", "group": "O(Si), which leaves", "length_ang": 1.621, "bond_order": 0.72, "charge": -1.02, "hydrogen_bonds_accepted": 0}, {"atoms": "Si2–O1", "group": "OH", "length_ang": 1.633, "bond_order": 0.78, "charge": -0.9, "hydrogen_bonds_accepted": 0, "angle_from_the_leaving_atom": 119}, {"atoms": "Si2–O3", "group": "OH", "length_ang": 1.664, "bond_order": 0.68, "charge": -0.86, "hydrogen_bonds_accepted": 1, "angle_from_the_leaving_atom": 114}, {"atoms": "Si2–F4", "group": "F", "length_ang": 1.645, "bond_order": 0.57, "charge": -0.61, "hydrogen_bonds_accepted": 0, "angle_from_the_leaving_atom": 101}, {"atoms": "Si2–O8", "group": "OH₂", "length_ang": 2.255, "bond_order": 0.22, "charge": -0.73, "hydrogen_bonds_accepted": 0, "angle_from_the_leaving_atom": 81}]}, {"point": "intermediate 1", "what": "an adduct", "molecules": "Si₂H₇O₄F + H₃O⁺ + 2 H₂O", "free_energy_at_25_C_kJ_per_mol": {"ωB97M-V": 59.5, "PBE0-D3(BJ)": 60.1, "r²SCAN-D4": 57.4, "LC-ωPBE-D3(BJ)": 61.0, "CCSD(T)": 66.5, "ωB97M-V in C-PCM": 70.3}, "energy_without_thermal_terms_by_ωB97M-V_kJ_per_mol": -20.6, "centre": "Si2", "centre's_charge": 1.94, "centre's_neighbours": [{"atoms": "Si2–O5", "group": "O(Si), which leaves", "length_ang": 1.641, "bond_order": 0.69, "charge": -1.02, "hydrogen_bonds_accepted": 0}, {"atoms": "Si2–O1", "group": "OH", "length_ang": 1.651, "bond_order": 0.75, "charge": -0.91, "hydrogen_bonds_accepted": 0, "angle_from_the_leaving_atom": 122}, {"atoms": "Si2–O3", "group": "OH", "length_ang": 1.682, "bond_order": 0.66, "charge": -0.86, "hydrogen_bonds_accepted": 1, "angle_from_the_leaving_atom": 116}, {"atoms": "Si2–F4", "group": "F", "length_ang": 1.689, "bond_order": 0.53, "charge": -0.63, "hydrogen_bonds_accepted": 0, "angle_from_the_leaving_atom": 96}, {"atoms": "Si2–O8", "group": "OH₂", "length_ang": 1.934, "bond_order": 0.36, "charge": -0.69, "hydrogen_bonds_accepted": 0, "angle_from_the_leaving_atom": 85}], "imaginary_modes_counted_as_real_per_cm": ["97i"]}, {"point": "saddle 2", "what": "Between the two ends of its descents, H17 moves from O7 to O9 and H18 moves from O10 to O5.", "unstable_mode_per_cm": "371i", "that_mode_mostly_changes": ["O9–H17", "O7–H17"], "free_energy_at_25_C_kJ_per_mol": {"ωB97M-V": 85.7, "PBE0-D3(BJ)": 81.9, "r²SCAN-D4": 74.8, "LC-ωPBE-D3(BJ)": 82.8, "CCSD(T)": 95.5, "ωB97M-V in C-PCM": 99.5}, "energy_without_thermal_terms_by_ωB97M-V_kJ_per_mol": 11.6, "centre": "Si2", "centre's_charge": 1.93, "centre's_neighbours": [{"atoms": "Si2–O5", "group": "O(Si), which leaves", "length_ang": 1.783, "bond_order": 0.49, "charge": -0.98, "hydrogen_bonds_accepted": 1}, {"atoms": "Si2–O1", "group": "OH", "length_ang": 1.662, "bond_order": 0.73, "charge": -0.91, "hydrogen_bonds_accepted": 0, "angle_from_the_leaving_atom": 93}, {"atoms": "Si2–O3", "group": "OH", "length_ang": 1.663, "bond_order": 0.71, "charge": -0.9, "hydrogen_bonds_accepted": 0, "angle_from_the_leaving_atom": 90}, {"atoms": "Si2–F4", "group": "F", "length_ang": 1.7, "bond_order": 0.51, "charge": -0.65, "hydrogen_bonds_accepted": 0, "angle_from_the_leaving_atom": 174}, {"atoms": "Si2–O7", "group": "OH₂", "length_ang": 1.736, "bond_order": 0.56, "charge": -0.76, "hydrogen_bonds_accepted": 0, "angle_from_the_leaving_atom": 87}], "other_changing_bonds": [{"atoms": "O5–H18", "length_ang": 1.413, "bond_order": 0.25}, {"atoms": "O7–H17", "length_ang": 1.186, "bond_order": 0.43}, {"atoms": "O9–H17", "length_ang": 1.223, "bond_order": 0.4}, {"atoms": "O10–H18", "length_ang": 1.07, "bond_order": 0.58}]}, {"point": "intermediate 2", "what": "an adduct", "molecules": "Si₂H₇O₄F + H₃O⁺ + 2 H₂O", "free_energy_at_25_C_kJ_per_mol": {"ωB97M-V": 76.8, "PBE0-D3(BJ)": 76.6, "r²SCAN-D4": 73.0, "LC-ωPBE-D3(BJ)": 76.0, "CCSD(T)": 86.6, "ωB97M-V in C-PCM": 84.7}, "energy_without_thermal_terms_by_ωB97M-V_kJ_per_mol": -2.7, "centre": "Si2", "centre's_charge": 1.94, "centre's_neighbours": [{"atoms": "Si2–O5", "group": "OH(Si), which leaves", "length_ang": 1.898, "bond_order": 0.37, "charge": -0.83, "hydrogen_bonds_accepted": 0}, {"atoms": "Si2–O1", "group": "OH", "length_ang": 1.656, "bond_order": 0.73, "charge": -0.92, "hydrogen_bonds_accepted": 0, "angle_from_the_leaving_atom": 86}, {"atoms": "Si2–O3", "group": "OH", "length_ang": 1.656, "bond_order": 0.71, "charge": -0.9, "hydrogen_bonds_accepted": 0, "angle_from_the_leaving_atom": 84}, {"atoms": "Si2–F4", "group": "F", "length_ang": 1.688, "bond_order": 0.53, "charge": -0.64, "hydrogen_bonds_accepted": 0, "angle_from_the_leaving_atom": 178}, {"atoms": "Si2–O9", "group": "OH", "length_ang": 1.684, "bond_order": 0.65, "charge": -0.85, "hydrogen_bonds_accepted": 1, "angle_from_the_leaving_atom": 86}]}, {"point": "saddle 3", "what": "Between the two ends of its descents, Si2–O5 breaks.", "unstable_mode_per_cm": "156i", "that_mode_mostly_changes": ["Si2–O5"], "free_energy_at_25_C_kJ_per_mol": {"ωB97M-V": 79.1, "PBE0-D3(BJ)": 80.9, "r²SCAN-D4": 77.1, "LC-ωPBE-D3(BJ)": 84.4, "CCSD(T)": 87.3, "ωB97M-V in C-PCM": 85.5}, "energy_without_thermal_terms_by_ωB97M-V_kJ_per_mol": 0.3, "centre": "Si2", "centre's_charge": 1.97, "centre's_neighbours": [{"atoms": "Si2–O5", "group": "OH(Si), which leaves", "length_ang": 2.251, "bond_order": 0.21, "charge": -0.86, "hydrogen_bonds_accepted": 0}, {"atoms": "Si2–O1", "group": "OH", "length_ang": 1.635, "bond_order": 0.75, "charge": -0.89, "hydrogen_bonds_accepted": 0, "angle_from_the_leaving_atom": 78}, {"atoms": "Si2–O3", "group": "OH", "length_ang": 1.644, "bond_order": 0.74, "charge": -0.88, "hydrogen_bonds_accepted": 1, "angle_from_the_leaving_atom": 83}, {"atoms": "Si2–F4", "group": "F", "length_ang": 1.641, "bond_order": 0.58, "charge": -0.61, "hydrogen_bonds_accepted": 0, "angle_from_the_leaving_atom": 179}, {"atoms": "Si2–O8", "group": "OH", "length_ang": 1.661, "bond_order": 0.69, "charge": -0.86, "hydrogen_bonds_accepted": 1, "angle_from_the_leaving_atom": 82}]}, {"point": "the products' complex", "molecules": "SiH₃O₃F + SiH₄O + H₃O⁺ + 2 H₂O", "energy_without_thermal_terms_by_ωB97M-V_kJ_per_mol": -17.6, "centre": "Si2", "centre's_charge": 2.02, "centre's_neighbours": [{"atoms": "Si2–O5", "group": "OH(Si), which leaves", "length_ang": 3.541, "bond_order": 0, "charge": -0.89, "hydrogen_bonds_accepted": 1}, {"atoms": "Si2–O1", "group": "OH", "length_ang": 1.629, "bond_order": 0.75, "charge": -0.88, "hydrogen_bonds_accepted": 1}, {"atoms": "Si2–O3", "group": "OH", "length_ang": 1.61, "bond_order": 0.81, "charge": -0.93, "hydrogen_bonds_accepted": 0}, {"atoms": "Si2–F4", "group": "F", "length_ang": 1.602, "bond_order": 0.64, "charge": -0.58, "hydrogen_bonds_accepted": 0}, {"atoms": "Si2–O8", "group": "OH", "length_ang": 1.638, "bond_order": 0.72, "charge": -0.87, "hydrogen_bonds_accepted": 1}]}], "barrier": {"range_over_the_methods_kJ_per_mol": 22.4, "that_range_as_percent_of_ωB97M-V's_barrier": 26, "by_ωB97M-V_it_runs": "from the separate reactants to saddle 2", "its_parts_by_ωB97M-V_kJ_per_mol": {"energy_in_a_vacuum": 98.7, "the_continuum": -87.1, "zero_point_energy": 9.5, "thermal_enthalpy": -9.4, "minus_T_times_entropy": 74.0}, "the_same_rise_by_the_structures'_B3LYP-D4_kJ_per_mol": 88.3}, "rates": [{"celsius": 25, "barrier_by_ωB97M-V_kJ_per_mol": 85.7, "log10_of_the_rate_per_second_with_1_mol_per_L_of_etchant": {"ωB97M-V": -2.2, "PBE0-D3(BJ)": -1.6, "r²SCAN-D4": -0.7, "LC-ωPBE-D3(BJ)": -2.0, "CCSD(T)": -3.9, "ωB97M-V in C-PCM": -4.6}, "log10_of_the_dilute_rate_constant_from_the_separate_reactants_by_ωB97M-V_L_per_mol_s": -2.2}, {"celsius": 80, "barrier_by_ωB97M-V_kJ_per_mol": 98.5, "log10_of_the_rate_per_second_with_1_mol_per_L_of_etchant": {"ωB97M-V": -1.7, "PBE0-D3(BJ)": -1.1, "r²SCAN-D4": -0.3, "LC-ωPBE-D3(BJ)": -1.4, "CCSD(T)": -3.1, "ωB97M-V in C-PCM": -3.8}}, {"celsius": 160, "barrier_by_ωB97M-V_kJ_per_mol": 116.9, "log10_of_the_rate_per_second_with_1_mol_per_L_of_etchant": {"ωB97M-V": -1.1, "PBE0-D3(BJ)": -0.7, "r²SCAN-D4": 0.1, "LC-ωPBE-D3(BJ)": -0.8, "CCSD(T)": -2.3, "ωB97M-V in C-PCM": -2.8}}], "net_reaction": {"about": "That bond's reaction with the neutral reagent, between separate molecules in the continuum with no explicit water, each at 1 mol/L but for water, which is pure. Against eight measured equilibria, ωB97M-V's net reactions are 28 kJ/mol (109%) too favourable for the four in which HF replaces a borate's OH, and 6 (47%) off on average for the rest.", "smiles": "O + O[Si](O)(F)O[SiH3] >> O[SiH3] + O[Si](O)(O)F", "free_energy_at_25_C_kJ_per_mol": {"ωB97M-V": 3.5, "PBE0-D3(BJ)": 3.8, "r²SCAN-D4": 2.5, "LC-ωPBE-D3(BJ)": 5.3, "CCSD(T)": 6.0, "ωB97M-V in C-PCM": 4.3}, "energy_without_thermal_terms_by_ωB97M-V_kJ_per_mol": 18.3}, "other_saddles_or_held_points": {"about": "These are the structures' own B3LYP-D4 energies, with no thermal terms, above the reactants' complex. None is on the paths above.", "list": [{"between": ["intermediate 1", "an adduct"], "is_a_saddle": true, "energy_kJ_per_mol": 67.1, "changing_bonds_ang": ["O–H 1.23", "O–H 1.18"]}, {"between": ["the products' complex", "an adduct"], "is_a_saddle": true, "energy_kJ_per_mol": 81.5, "changing_bonds_ang": ["Si–O 1.95", "O–H 1.18", "O–H 1.23"]}, {"between": ["the products' complex", "intermediate 1"], "is_a_saddle": true, "energy_kJ_per_mol": 92.3, "changing_bonds_ang": ["Si–O 1.86", "O–H 1.18", "O–H 1.25", "O–H 1.33", "O–H 1.11"]}]}, "starts_in_the_search": 10249, "series": ["Si–OSiH₃, with OH or F on the centre, in which what changes is the number of F groups on the centre", "Si(OH)₂F–OSiH₃ with each etchant"], "structures_ang": {"the separate cluster": ["O -0.941 -0.602 2.108", "Si -0.196 0.343 1.020", "O 1.367 0.497 1.417", "F -0.907 1.789 1.046", "O -0.298 -0.211 -0.478", "Si 0.208 -0.415 -2.037", "H -1.900 -0.738 2.070", "H 1.624 0.772 2.311", "H -0.472 0.583 -2.893", "H -0.159 -1.785 -2.459", "H 1.676 -0.231 -2.105"], "the reactants' complex": ["O -1.639 -0.503 -1.250", "Si -0.374 0.289 -1.870", "O 0.077 1.592 -1.007", "F -0.866 0.780 -3.318", "O 0.929 -0.625 -2.109", "Si 1.903 -1.894 -1.701", "O -0.274 0.476 2.220", "O -1.145 -1.738 1.132", "O -1.636 2.351 0.978", "O 1.901 1.093 1.064", "H -1.527 -0.986 -0.394", "H -0.576 1.980 -0.373", "H 2.539 -2.401 -2.936", "H 1.088 -2.956 -1.065", "H 2.935 -1.419 -0.750", "H 0.662 0.660 1.808", "H -0.874 1.190 1.830", "H -0.599 -0.410 1.852", "H -1.897 -2.151 1.588", "H -0.482 -2.442 1.031", "H -2.582 2.191 0.822", "H -1.581 3.242 1.362", "H 1.495 1.312 0.196", "H 2.523 0.368 0.890"], "saddle 1": ["O -1.750 -2.655 1.506", "Si -1.377 -1.384 0.551", "O -1.634 0.169 1.091", "F -2.695 -1.504 -0.427", "O -0.177 -1.531 -0.529", "Si 0.269 -1.267 -2.093", "O 0.245 1.940 0.627", "O 0.369 -1.218 1.967", "O 2.328 0.396 0.839", "O -0.009 2.840 -1.746", "H -1.108 -2.894 2.191", "H -2.494 0.551 0.851", "H 0.003 -2.482 -2.898", "H 1.718 -0.960 -2.104", "H -0.491 -0.123 -2.652", "H -0.504 1.290 0.826", "H 0.124 2.292 -0.335", "H 1.107 1.406 0.670", "H 1.124 -0.714 1.583", "H 0.165 -0.772 2.805", "H 3.054 0.711 1.401", "H 2.741 0.110 0.007", "H -0.409 2.186 -2.344", "H -0.598 3.612 -1.785"], "intermediate 1": ["O -1.402 -2.714 1.579", "Si -1.046 -1.410 0.631", "O -1.559 0.123 1.094", "F -2.347 -1.637 -0.422", "O 0.114 -1.464 -0.529", "Si 0.222 -1.403 -2.172", "O 0.054 2.123 0.729", "O 0.428 -1.164 1.859", "O 2.219 0.703 1.132", "O -0.271 2.843 -1.699", "H -2.210 -3.184 1.326", "H -2.423 0.374 0.729", "H 1.662 -1.355 -2.514", "H -0.449 -0.184 -2.688", "H -0.396 -2.602 -2.787", "H -0.619 1.378 0.902", "H -0.045 2.411 -0.256", "H 0.959 1.691 0.845", "H 1.129 -0.497 1.615", "H 0.208 -1.030 2.796", "H 2.852 1.006 1.804", "H 2.750 0.472 0.351", "H -0.253 2.082 -2.303", "H 0.424 3.440 -2.022"], "saddle 2": ["O 0.963 -2.437 -1.218", "Si -0.114 -1.244 -1.642", "O -1.714 -1.548 -1.978", "F 0.352 -1.397 -3.269", "O -0.549 -0.907 0.054", "Si -2.058 -0.730 0.733", "O 0.467 0.391 -1.709", "O 1.478 1.995 1.933", "O -0.107 2.208 -0.234", "O 1.406 -0.556 1.543", "H 0.962 -2.675 -0.280", "H -1.918 -1.735 -2.906", "H -1.810 -0.290 2.128", "H -2.795 -2.014 0.759", "H -2.855 0.301 0.033", "H 0.827 0.699 -2.556", "H 0.196 1.286 -0.978", "H 0.547 -0.712 0.924", "H 1.087 2.312 2.766", "H 2.362 2.397 1.885", "H 0.493 2.219 0.560", "H 0.013 3.057 -0.692", "H 1.296 -1.054 2.373", "H 1.468 0.436 1.770"], "intermediate 2": ["O -1.858 -1.982 -0.415", "Si -0.305 -1.727 -0.931", "O 0.031 -1.200 -2.464", "F 0.017 -3.352 -1.255", "O -0.617 0.112 -0.583", "Si -0.341 1.437 -1.615", "O -1.552 0.689 1.762", "O 0.856 1.943 2.204", "O 0.898 -1.628 0.243", "O 2.321 0.337 0.996", "H -2.123 -2.914 -0.392", "H 0.329 -1.871 -3.095", "H -1.238 1.367 -2.783", "H -0.681 2.605 -0.773", "H 1.081 1.470 -1.999", "H -1.705 -0.093 2.318", "H -2.393 1.177 1.758", "H -1.018 0.318 0.328", "H -0.062 1.590 2.115", "H 0.843 2.819 1.785", "H 1.358 -2.462 0.426", "H 2.721 0.759 0.215", "H 1.701 1.053 1.488", "H 1.735 -0.448 0.668"], "saddle 3": ["O 2.674 -0.832 -0.363", "Si 1.649 0.443 -0.372", "O 0.639 0.675 -1.649", "F 2.693 1.664 -0.704", "O 0.252 -1.265 0.074", "Si 0.724 -2.874 0.175", "O -1.422 2.598 -1.239", "O 1.071 0.989 1.086", "O -1.479 1.665 1.118", "O -2.340 -0.762 0.755", "H 3.599 -0.657 -0.593", "H 0.021 -0.048 -1.837", "H 1.693 -3.066 1.274", "H 1.296 -3.310 -1.115", "H -0.511 -3.643 0.462", "H -1.940 0.768 1.025", "H -2.989 -0.904 0.046", "H -0.651 2.080 -1.560", "H 1.578 1.718 1.480", "H -1.161 3.530 -1.308", "H -0.503 1.432 1.224", "H -1.530 2.120 0.183", "H -2.674 -1.254 1.523", "H -0.690 -1.068 0.315"], "the products' complex": ["O 1.470 1.158 -1.409", "Si 2.117 1.195 0.086", "O 2.403 -0.250 0.735", "F 3.538 1.934 0.066", "O 0.272 -1.805 0.459", "Si -0.033 -2.594 -0.974", "O -1.315 1.256 -1.821", "O 1.060 2.133 0.915", "O -1.551 1.617 0.662", "O -1.801 -0.693 1.848", "H 1.871 0.595 -2.091", "H 1.644 -0.898 0.707", "H 1.268 -2.667 -1.675", "H -1.018 -1.838 -1.786", "H -0.557 -3.958 -0.722", "H -1.698 0.732 1.137", "H -2.661 -1.128 1.723", "H -0.334 1.188 -1.832", "H 1.281 2.419 1.816", "H -1.636 0.393 -2.129", "H -0.606 1.884 0.853", "H -1.558 1.435 -0.369", "H -1.672 -0.648 2.811", "H -0.486 -1.458 0.992"]}, "run_times": ["search by a learned potential (OrbMol-v2) plus a model of solvation (24 atoms): 733 s on 32 vCPUs (AMD EPYC).", "convergence of saddles, with the descents to their ends, by B3LYP-D4 in C-PCM water, in PySCF, 8 runs (24 atoms): 390 to 968 s each on 8 vCPUs (AMD EPYC, Intel Xeon).", "relaxation of the lowest candidates by B3LYP-D4 in C-PCM water, in PySCF, 6 runs (24 atoms): 39 to 646 s each on 8 vCPUs (AMD EPYC).", "vibrations by B3LYP-D4 in C-PCM water, in PySCF, 7 runs (24 atoms): 616 to 736 s each on 16 vCPUs (AMD EPYC).", "search by a learned potential (OrbMol-v2) plus a model of solvation, 2 runs (11 to 13 atoms): 97 to 310 s each on 16 vCPUs (AMD EPYC).", "relaxation of the lowest candidates by B3LYP-D4 in C-PCM water, in PySCF, 5 runs (3 to 13 atoms): 17 to 236 s each on 4 vCPUs (AMD EPYC).", "vibrations by B3LYP-D4 in C-PCM water, in PySCF, 5 runs (3 to 13 atoms): 7 to 245 s each on 4 vCPUs (AMD EPYC, Intel Xeon).", "search by a learned potential (OrbMol-v2) plus a model of solvation, 3 runs (3 to 8 atoms): 10 to 142 s each on 4 vCPUs (AMD EPYC).", "def2-TZVPD single points in PySCF, in four functionals in SMD water, and in ωB97M-V also in C-PCM and a vacuum, 12 runs (3 to 24 atoms): 18 to 724 s each on 4 vCPUs (AMD EPYC, Intel Xeon)."]}